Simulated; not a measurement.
{"formula": "K2Mn(SO4)F3", "space_group": "Pbcn", "property": "electric field gradients and quadrupole couplings", "method": {"name": "r²SCAN+U (U = 1.7 eV on Mn)", "program": "dft", "known_error": "In our tests on 74 crystals, none a known magnet or with a U, 83 quadrupole couplings lay typically 10% from the measured ones, but small ones can be far off, and in four salts with nearly degenerate d orbitals Fe's Mössbauer splittings were mostly 1.6 to 3 times too large."}, "notes": ["The gradients are for atoms at rest. Vzz is the tensor's principal value of largest size. A coupling is the size of eQVzz/h, for the isotope's tabulated quadrupole moment Q (Stone, IAEA, INDC(NDS)-0833, 2021). A site's number counts its element's sites in the structure's order.", "The gradients are those of the magnetic state, whose order, uneven filling of the orbitals or slight distortion can give a site a gradient or an asymmetry that the structure's symmetry forbids. Where it makes a site's atoms differ, the largest is given. An NQR line leaves out the hyperfine field of that order, which would split it.", "The remaining notes are on the crystal's structure and ground state.", "In our tests on oxides, the gap in r²SCAN with a U missed measured ones by 0.5 eV on average, and was about as often too wide as too narrow.", "r²SCAN+U can choose the wrong magnetic order, or give one to a crystal that really has none."], "caution": "Some of these results are doubtful; see the notes after them.", "values": {"sites": {"K": {"Vzz_1e21_V_per_m2": 1.4, "asymmetry": 0.74, "isotope": "39K", "quadrupole_coupling_size_MHz": 2.04, "highest_NQR_line_MHz": 1.11}, "Mn": {"Vzz_1e21_V_per_m2": 5.78, "asymmetry": 0.77, "Vzz_axis": "towards a neighbouring F", "isotope": "55Mn", "quadrupole_coupling_size_MHz": 46.2, "highest_NQR_line_MHz": 12.7}, "S": {"Vzz_1e21_V_per_m2": -3.17, "asymmetry": 1.0, "isotope": "33S", "quadrupole_coupling_size_MHz": 5.32, "highest_NQR_line_MHz": 3.07}, "O1": {"Vzz_1e21_V_per_m2": 13.9, "asymmetry": 0.3, "isotope": "17O", "quadrupole_coupling_size_MHz": 8.62, "highest_NQR_line_MHz": 2.54}, "O2": {"Vzz_1e21_V_per_m2": 12.8, "asymmetry": 0.03, "isotope": "17O", "quadrupole_coupling_size_MHz": 7.94, "highest_NQR_line_MHz": 2.38}, "F1": {"Vzz_1e21_V_per_m2": 5.62, "asymmetry": 0.82}, "F2": {"Vzz_1e21_V_per_m2": 10.9, "asymmetry": 0.01}}}, "structure": {"cell": {"a": 10.744, "b": 8.431, "c": 7.282}, "sites": [["K", "8d", 0.1905, 0.3261, 0.1924], ["Mn", "4a", 0, 0, 0], ["S", "4c", 0, 0.6898, 0.25], ["O", "8d", 0.0617, 0.2046, 0.6095], ["O", "8d", 0.0976, 0.4044, 0.8363], ["F", "4c", 0, 0.1159, 0.25], ["F", "8d", 0.1625, 0.058, 0.9734]], "relaxed_in": "r²SCAN+U (U = 1.7 eV on Mn)", "starting_structure": "a measured one from the Crystallography Open Database"}, "ground_state": {"method": "r²SCAN+U", "program": "dft", "energy_above_hull_meV_per_atom": 0, "magnetic_order": "antiferromagnetic"}, "notes_on_the_results": {"notes": ["By Löwdin's projections, Mn's d orbitals hold 4.90 electrons, and dxy + dx²−y² − (dxz + dyz)/2 − dz² is +0.48, with z along the axis of Vzz. These counts move charge from anions to cations, so they compare only between sites with like neighbours, and to about 0.03 electron. A positive imbalance makes Vzz more positive, but uneven p orbitals, which aren't counted, often outweigh it.", "Where the asymmetry is near 1, Vzz's sign and axis say little.", "The remaining notes are on the crystal's structure and ground state.", "The electrons with a U may settle in several states, and this is the lowest that a search found in this cell."]}, "run_times": {"this_property": ["r²SCAN+U single point with electric field gradients (44 atoms, 72 k-points, spin-polarised): 78 s on 16 vCPUs (AMD EPYC).", "r²SCAN+U single point (44 atoms, 72 k-points, spin-polarised): 92 s on 16 vCPUs (AMD EPYC).", "Together these used 45 vCPU-minutes."]}}